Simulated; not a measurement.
{"formula": "C12H8Ag2FeN8", "space_group": "C2/c", "property": "relaxed structure and formation energy", "method": {"name": "r²SCAN+rVV10", "program": "dft", "known_error": "On molecular and organic crystals with hydrogen in our tests, none with a Hubbard U, it put 14 formation energies 0.1 eV per atom below their measured enthalpies, and made volumes 5% too small, on average. Its competing phases and elements may have used any of our builds. Put on one zero, their energies agreed within 0.13 meV per atom in nine of ten, but about one magnetic run in fifty ended in another state."}, "notes": ["The hull is built from a list of measured and predicted phases of these elements, in the same method. Most of those were relaxed by a learned potential and then loosely by DFT, which in a few left the potential's cell as it was.", "In our tests the cohesive energies of 22 transition metals missed by 0.4 eV per atom on average, and a compound carries its elements' errors in proportion.", "The formation energy leaves out zero-point energy, which matters with so much hydrogen.", "An organic compound can lie far above the hull and still keep, since its bonds change only over high barriers.", "The groups are judged by their atoms' distances, and leave out bonds to metals.", "A label such as Ag1 counts that element's sites, in the structure's order.", "Our list of phases has no other structure of this formula, so none was compared.", "The gap in r²SCAN+rVV10 is typically 20 to 30% too narrow, by our tests."], "caution": "Some of these results are doubtful; see the notes after them.", "values": {"formation_energy_eV_per_atom": 0.13, "energy_above_hull_meV_per_atom": 286, "cohesive_energy_eV_per_atom": 5.06, "band_gap_eV": 1.79, "gap_is_direct": false, "least_direct_gap_eV": 1.83, "density_g_per_cm3": 2.56, "volume_Å3_per_atom": 11.22, "magnetic_order": "none", "covalent_groups_of_non_metals_per_formula_unit": {"C4H4N2": 2, "CN": 4}, "dimensions_of_bonding": 3, "is_polar": false, "nearest_neighbours_Å": {"C–H": 1.08, "C–N": 1.16, "Fe–N": 1.89, "Ag–C": 2.05}, "neighbours": {"Ag1": "2 C at 2.13 Å (137° apart), 2 N at 2.45 Å and 1 Ag at 2.86 Å [AgC₂N₂ tetrahedron, angles 98 to 137°]", "Ag2": "4 C (2 at 2.05 and 2 at 2.88 Å, the nearest two 177° apart) and 1 Ag at 2.86 Å [AgC₄, with angles of 86, 87, 96 and 177°; 2 more C at 3.22 Å]", "Fe": "6 N (2 at 1.89, 2 at 1.91 and 2 at 2.00 Å) [FeN₆ octahedron]", "C1": "1 H at 1.08 Å and 2 C at 1.38 and 1.39 Å (C–C–C 118°)", "C2": "1 H at 1.08 Å and 2 N at 1.32 and 1.34 Å (N–C–N 126°)", "C3 and C4": "1 H at 1.08 to 1.09 Å, 1 N at 1.34 Å and 1 C at 1.38 to 1.39 Å (N–C–C 121 to 122°)", "C5": "1 N at 1.17 Å and 2 Ag at 2.13 and 2.88 Å", "C6": "1 N at 1.16 Å and 1 Ag at 2.05 Å (N–C–Ag 166°)", "N1 and N3": "1 C at 1.16 to 1.17 Å and 1 Fe at 1.89 to 1.91 Å (C–N–Fe 173 to 175°)", "N2": "2 C at 1.34 Å (116° apart) and 1 Fe at 2.00 Å", "N4": "2 C at 1.32 and 1.34 Å (118° apart) and 1 Ag at 2.45 Å", "H1, H2, H3 and H4": "1 C at 1.08 to 1.09 Å"}, "lowest_mixture_of_other_formulas": [{"formula": "C3H6N6", "space_group": "P2_1/c", "share_of_atoms": 0.524, "formation_energy_eV_per_atom": -0.23}, {"formula": "C", "share_of_atoms": 0.282}, {"formula": "FeN", "space_group": "F-43m", "share_of_atoms": 0.065, "formation_energy_eV_per_atom": -0.187, "structure_is_from": "the Materials Project"}, {"formula": "NH3", "space_group": "P2_13", "share_of_atoms": 0.065, "formation_energy_eV_per_atom": -0.365, "structure_is_from": "the Materials Project"}, {"formula": "Ag", "share_of_atoms": 0.065}], "energy_above_that_mixture_meV_per_atom": 286}, "structure": {"cell": {"a": 6.813, "b": 15.628, "c": 13.19, "beta": 97.88}, "sites": [["Ag", "4e", 0, 0.3302, 0.25], ["Ag", "4e", 0, 0.5131, 0.25], ["Fe", "4a", 0, 0, 0], ["C", "8f", 0.0467, 0.314, 0.9236], ["C", "8f", 0.0851, 0.1582, 0.1156], ["C", "8f", 0.1398, 0.257, 0.8659], ["C", "8f", 0.1507, 0.3865, 0.9596], ["C", "8f", 0.2139, 0.3795, 0.3681], ["C", "8f", 0.2348, 0.4831, 0.6676], ["N", "8f", 0.156, 0.0075, 0.392], ["N", "8f", 0.162, 0.0997, 0.0575], ["N", "8f", 0.1772, 0.0775, 0.5781], ["N", "8f", 0.1766, 0.2275, 0.1553], ["H", "8f", 0.0645, 0.1471, 0.3691], ["H", "8f", 0.102, 0.3032, 0.559], ["H", "8f", 0.0699, 0.1979, 0.8365], ["H", "8f", 0.0861, 0.4336, 1.0051]], "relaxed_in": "r²SCAN+rVV10", "before_relaxation": {"source": "a measured one from the Crystallography Open Database", "space_group": "C2/c", "cell": {"a": 6.975, "b": 16.17, "c": 14.202, "beta": 97.95}, "sites": [["Ag", "4e", 0, 0.3283, 0.25], ["Ag", "4e", 0, 0.5136, 0.25], ["Fe", "4a", 0, 0, 0], ["C", "8f", 0.0496, 0.3009, 0.9228], ["C", "8f", 0.1109, 0.1586, 0.1262], ["C", "8f", 0.1391, 0.2529, 0.8617], ["C", "8f", 0.1451, 0.3711, 0.9582], ["C", "8f", 0.2084, 0.3751, 0.3633], ["C", "8f", 0.2135, 0.4827, 0.6626], ["N", "8f", 0.1789, 0.0099, 0.3911], ["N", "8f", 0.1819, 0.1079, 0.0648], ["N", "8f", 0.1871, 0.0883, 0.5833], ["N", "8f", 0.1913, 0.2273, 0.1634], ["H", "8f", 0.0074, 0.1439, 0.3554], ["H", "8f", 0.0703, 0.2865, 0.5605], ["H", "8f", 0.0781, 0.2049, 0.8372], ["H", "8f", 0.0878, 0.405, 0.9993]]}}, "measured": ["The calculation began from the structure of COD 4310067 (Inorganic Chemistry, 2005, doi:10.1021/ic0509074)."], "notes_on_the_results": {"notes": ["DFT reaches this structure both by itself and after a learned potential has taken the relaxation's first steps. No distortion of lower symmetry was looked for, except any that an order of spins or orbitals brings, so the crystal may be unstable against one.", "Its volume ends 12% smaller and its cell's c ends 7% shorter than in the measured structure from which it began, which is beyond the usual error.", "An atom of Fe has a shortest bond of 1.89 Å, against 2.12 in the starting structure. So it may have ended in a lower spin state than the real crystal's, and then the structure, moments and gap aren't the real one's.", "The formation energy is relative to fcc Ag, ferromagnetic bcc Fe, graphite, N₂ molecules and H₂ molecules.", "No moments survive from a start with parallel spins. The first, coarse run had moments, which died in the relaxation.", "The band gap is indirect, from the zone-boundary point k = (0.5, 0.5, 0) to Γ. The least direct gap lies at the zone-boundary point k = (0.5, 0.5, 0). Here k is in the reciprocal axes of the conventional cell."]}, "run_times": {"relaxation_and_ground_state": ["The learned potential PET-OMat, first guess at the structure, which DFT may not use (62 atoms): 19 s on 4 vCPUs (AMD EPYC).", "r²SCAN+rVV10 single point, 36 runs: from 12 s (62 atoms, 30 k-points, light settings) to 4.2 min (124 atoms, 54 k-points, spin-polarised, light settings) on 16 vCPUs (AMD EPYC), summing to 42 min.", "r²SCAN+rVV10 relaxation, 12 runs: from 30 s (62 atoms, 30 k-points, spin-polarised, 2 steps) to 4.0 min (124 atoms, 20 k-points, spin-polarised, 10 steps) on 16 vCPUs (AMD EPYC), summing to 21 min.", "r²SCAN+rVV10 single point with band energies, 3 runs (62 atoms, 16 k-points): from 15 s (bands at 10 k-points) to 24 s (bands at 39 k-points) on 16 vCPUs (AMD EPYC), summing to 60 s.", "Together these used 17 vCPU-hours."]}}